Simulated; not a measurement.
{"title": "CH(CH₃)₂* → H* + C₃H₆(g), at the two atoms of one dimer (Ge–CH(CH₃)₂ and Ge–H) on otherwise H-covered Ge(001)-2×1", "sort": "β-hydride elimination", "process": "epitaxy on Ge from the vapour, or its doping, pretreatment or contamination", "equation": "CH(CH₃)₂* → H* + C₃H₆(g)", "surface": "H-covered Ge(001)-2×1: rows of dimers, eight to a cell. Each dangling bond bears H, except at the reacting site. The site is the two atoms of one dimer (Ge and Ge), of which the first bears CH(CH₃)₂ and the second H. In the equation, * marks a group on the surface.", "series": [{"series": "β-hydride elimination, as the reaction changes (crystal: Ge; face: (001)-2×1; cover of the other sites: H; site: the two atoms of one dimer; other atom's group: H)", "what_changes": "the reaction", "here": "CH(CH₃)₂* → H* + C₃H₆(g), at the two atoms of one dimer (Ge–CH(CH₃)₂ and Ge–H)"}, {"series": "β-hydride elimination, as the crystal changes (reaction: CH(CH₃)₂* → H* + C₃H₆(g); face: (001)-2×1; cover of the other sites: H; site: the two atoms of one dimer; other atom's group: H)", "what_changes": "the crystal", "here": "Ge, at the two atoms of one dimer (Ge–CH(CH₃)₂ and Ge–H)"}, {"series": "β-hydride elimination, as the cover of the other sites changes (reaction: CH(CH₃)₂* → H* + C₃H₆(g); crystal: Ge; face: (001)-2×1; other atom's group: H; at the two atoms of one dimer (Ge–CH(CH₃)₂ and Ge–H))", "what_changes": "the cover of the other sites", "here": "H"}], "method": {"slab": "The slab has 7 atomic layers, and was built at the bulk's r²SCAN+rVV10 lattice constants. Its lowest two layers are held, as is the underside's ending of H. The top's reconstruction and cover were chosen, and weren't tested against others. For this record DFT relaxed all but the 64 held atoms of the slab's 169 (Ge₁₁₂C₃H₅₄), in a periodic cell of 16.00 by 16.00 Å at 90° (2.56 nm²) that is 27.5 Å high.", "dft": "Plane-wave PAW DFT in our DFT code, with a cutoff of 510 eV (around which the plane waves fade out), the single k-point (0.25, 0.25), Gaussian smearing of 0.02 eV and a dipole correction. Each gas is one molecule in a box, at the same cutoff. Structures were converged on r²SCAN+rVV10's own forces, to 0.03 eV/Å unless a doubt says otherwise, by our optimiser, in which a learned potential only chooses the next point. Each energy is then a single point with a search for lower electronic states, magnetic ones included. The values in HSE06-D3(BJ), rev-vdW-DF2, RPBE and ωB97M-V are such single points on r²SCAN+rVV10's structures, and not those methods' own minima or saddles. RPBE has no dispersion term, so can put a state that dispersion binds, as it does a large adsorbed molecule, far too high. The values on a finer k-mesh are single points on the same structures.", "search": "Paths were searched with the potential PET-MAD (PET-MAD-S 1.6, learned from r²SCAN without spin), with D3(BJ) added. From 2 choices of reacting atoms it relaxed 306 poses with the bonds half made, tried to climb from 24 of them to saddles, and drove the bonds from 30 other starts, and found 16 paths, repeats included. 4 of the lowest paths were then tried in DFT. The record gives one that runs downhill from the gas if there is one, and otherwise the lowest, preferring those without side reactions. Each saddle has a negative curvature in DFT, and was followed down on both sides. A lower path, or another reaction altogether, may exist.", "zero_point_terms": "They are harmonic, from the vibrations of 15 atoms at and around the reacting bonds, with all the others held. Each is for r²SCAN+rVV10's own states, and needn't suit a method whose value is between others.", "warnings": "The optimiser's points go through the program's interface for dynamics, which can warn of a trajectory's energy whenever the search jumps to an unrelated structure. A real change of electronic state at a given structure shows against its single point, and is then listed as a doubt."}, "known_errors": ["Too few measurements were found to check this sort of step. Against 2 barriers to ethylene's leaving from ethyl groups on Si(001), with and without Ge, with zero-point terms added and the lowest of our mechanisms for each, r²SCAN+rVV10 was off by 0.06 eV on average (3% of their mean size), and too high in 1. On the same structures the error was 0.17 eV (9%) in HSE06-D3(BJ), 0.16 eV (8%) in rev-vdW-DF2, 0.59 eV (31%) in RPBE. Both references rest on desorption peaks with an assumed prefactor, and are uncertain by about 15%.", "In 94 random steps of this kind, a second search with two to four times the tries found a path more than 0.1 eV lower, or one with no barrier, in 6, where barriers averaged 1.0 eV. Six slower ones hadn't ended, and neither search can find a mechanism that wasn't among its routes.", "On our structures, mostly of non-metals, VASP's single points repeated 133 of r²SCAN+rVV10's barriers to 0.008 eV on average (1% of their mean size), and 159 reaction energies to 0.012 eV (1%). A finer k-mesh moved such values by under 0.01 eV on average (under 1%), and by 0.17 eV at most.", "Energies are electronic ones, extrapolated to no smearing, with no zero-point, thermal or entropy terms and no spin–orbit coupling. They hold for this slab and coverage, and the slab's size wasn't varied for this case."], "doubts": ["Some of these results are doubtful; see the notes after them."], "reacting_bonds": {"site_and_mechanism": "the group's β H atom goes to the Ge atom that bore the alkyl", "bonds_to_form": ["H163–Ge11"], "bonds_to_break": ["C161–H163", "Ge11–C160"], "bonds_free_to_break_or_stay": ["Ge11–C161"]}, "outcome": "Two saddles were found on the path.", "values": [{"quantity": "barrier, with further reactions", "definition": "The energy of saddle 1 less that of the surface before the step. It's the path's largest rise from a minimum to a later saddle. It isn't that of the equation as written, since other bonds have changed too (in saddle 1, Ge12–H163 formed).", "eV": {"r²SCAN+rVV10": 2.93, "HSE06-D3(BJ)": 3.0, "rev-vdW-DF2": 2.59, "RPBE": 2.6, "ωB97M-V": 3.21, "r²SCAN+rVV10 on a finer k-mesh": 2.93}, "agreement": "The slab's 4 methods with dispersion span 0.62 eV, or 21% of r²SCAN+rVV10's value.", "zero_point_term_to_add_eV": {"r²SCAN+rVV10": -0.19}}, {"quantity": "reverse barrier, with further reactions", "definition": "The energy of saddle 1 less that of intermediate 2. It's the largest such rise on the way back from the path's end. In RPBE, another of the path's saddles or minima gives a larger value, which is the one given. It isn't that of the equation as written, since other bonds have changed too (in saddle 1, Ge12–H163 formed; in intermediate 2, Ge12–H163 formed, and Ge11–Ge12 parted).", "eV": {"r²SCAN+rVV10": 1.04, "HSE06-D3(BJ)": 1.03, "rev-vdW-DF2": 0.87, "RPBE": 0.98, "ωB97M-V": 1.29, "r²SCAN+rVV10 on a finer k-mesh": 1.04}, "agreement": "The slab's 4 methods with dispersion span 0.42 eV, or 40% of r²SCAN+rVV10's value.", "zero_point_term_to_add_eV": {"r²SCAN+rVV10": -0.06}}, {"quantity": "reaction energy, with further reactions", "definition": "The energy of the products apart less that of the surface before the step. It's negative where the step releases energy. The surface after was relaxed from this path's end, and may not be in its lowest form. It isn't that of the equation as written, since other bonds have changed too (in the surface after the step, Ge11–Ge12 parted).", "eV": {"r²SCAN+rVV10": 2.42, "HSE06-D3(BJ)": 2.52, "rev-vdW-DF2": 2.04, "RPBE": 1.46, "ωB97M-V": 2.49, "r²SCAN+rVV10 on a finer k-mesh": 2.42}, "agreement": "The slab's 4 methods with dispersion agree on the sign, and span 0.48 eV, or 20% of r²SCAN+rVV10's value. RPBE, without dispersion, has the same sign as r²SCAN+rVV10.", "zero_point_term_to_add_eV": {"r²SCAN+rVV10": -0.22}}, {"quantity": "reaction energy to the lowest product found", "definition": "The same equation's energy, to the lowest product of a separate search over sites and conformers, which a learned potential proposed and DFT relaxed. No path to that product was calculated. This case's series take this value. Its route or site, before it relaxed: the group's β H atom goes to the Ge atom that bore the alkyl. In it Ge11 is bonded to H163, Ge23, Ge27 and Ge12; H163 is bonded to Ge11.", "eV": {"r²SCAN+rVV10": 1.48, "HSE06-D3(BJ)": 1.59, "rev-vdW-DF2": 1.36, "RPBE": 0.72, "ωB97M-V": 1.48, "r²SCAN+rVV10 on a finer k-mesh": 1.48}, "agreement": "The slab's 4 methods with dispersion agree on the sign, and span 0.23 eV, or 16% of r²SCAN+rVV10's value. RPBE, without dispersion, has the same sign as r²SCAN+rVV10."}, {"quantity": "reaction energy before anything leaves, with further reactions", "definition": "The energy of the path's end less that of the surface before the step. It isn't that of the equation as written, since other bonds have changed too (in the path's end, Ge11–Ge12 parted).", "eV": {"r²SCAN+rVV10": 2.21, "HSE06-D3(BJ)": 2.23, "rev-vdW-DF2": 1.85, "RPBE": 1.62, "ωB97M-V": 2.23, "r²SCAN+rVV10 on a finer k-mesh": 2.2}, "agreement": "The slab's 4 methods with dispersion agree on the sign, and span 0.38 eV, or 17% of r²SCAN+rVV10's value. RPBE, without dispersion, has the same sign as r²SCAN+rVV10.", "zero_point_term_to_add_eV": {"r²SCAN+rVV10": -0.19}}, {"quantity": "desorption energy of what leaves, with further reactions", "definition": "The energy of the products apart less that of the path's end. It includes the surface's relaxation afterwards, and no barrier to it was searched for. It isn't that of the equation as written, since other bonds have changed too (in the surface after the step, Ge11–Ge12 parted; in the path's end, Ge11–Ge12 parted).", "eV": {"r²SCAN+rVV10": 0.21, "HSE06-D3(BJ)": 0.29, "rev-vdW-DF2": 0.19, "RPBE": -0.17, "ωB97M-V": 0.26, "r²SCAN+rVV10 on a finer k-mesh": 0.21}, "agreement": "The slab's 4 methods with dispersion agree on the sign, and span 0.10 eV, or 48% of r²SCAN+rVV10's value. RPBE, without dispersion, has the opposite sign to r²SCAN+rVV10.", "zero_point_term_to_add_eV": {"r²SCAN+rVV10": -0.03}}], "notes": ["Where two minima follow each other on the path, the saddle between them wasn't located. They can differ in conformation or in bonding.", "No rate is given, since the barrier or the vibrations that were calculated don't support one."], "states": {"about": "All of these are r²SCAN+rVV10's, unless a key names another method. An atom's number is its place in the cell, and a bonded neighbour is any atom within about 1.3 times the sum of the covalent radii, which at a saddle can be a mere contact. Energies count from the surface before the step, with any arriving gas far away. An imaginary wavenumber is from DFT's curvature along a direction that the optimiser's model gave, so its size is a lower limit. Stiff vibrations are the harmonic ones above 1300 cm⁻¹, of the atoms around the reacting bonds alone. Bader's charges are left out where their basins were doubtful, and on a slab with covalent bonds between like atoms, where their signs can mislead. Löwdin's are on another scale, and are too positive by the electrons that their orbitals miss, as their mean shows. A slab's gap and edges are those of the whole thin slab at its k-points, surface states and underside included, so they aren't the material's own. Those points omit Γ, so they can overstate even the slab's gap, and serve only to compare states. Where a molecule has no bound empty level, its LUMO is a state of its box. The dipole is the whole cell's, and is positive where its positive end is on top.", "in_order": [{"state": "the surface before the step", "is": "a minimum", "energy_eV": 0.0, "lengths_Å": {"H163–Ge11": 3.03, "C161–H163": 1.09, "Ge11–C160": 1.99, "Ge11–C161": 2.87}, "bonded_neighbours_Å": {"Ge11": "C160 1.99, Ge27 2.45, Ge23 2.46, Ge12 2.49", "C160": "H169 1.10, C161 1.52, C165 1.52, Ge11 1.99", "C161": "H163 1.09, H164 1.10, H162 1.10, C160 1.52", "H163": "C161 1.09"}, "loewdin_charges_e": {"Ge11": 0.26, "C160": -0.25, "C161": -0.44, "H163": 0.18, "mean of all atoms": 0.03}, "gap_eV": {"r²SCAN+rVV10": 1.78, "HSE06-D3(BJ)": 2.17}, "band_edges_from_the_vacuum_eV": {"r²SCAN+rVV10": {"highest_filled": -5.0, "lowest_empty": -3.22}, "HSE06-D3(BJ)": {"highest_filled": -5.18, "lowest_empty": -3.01}}, "dipole_e_Å": 0.36}, {"state": "the path's start", "is": "a minimum", "energy_eV": 0.0, "lengths_Å": {"H163–Ge11": 3.08, "C161–H163": 1.09, "Ge11–C160": 1.99, "Ge11–C161": 2.92}}, {"state": "intermediate 1", "is": "a minimum", "energy_eV": 0.07, "lengths_Å": {"H163–Ge11": 3.17, "C161–H163": 1.09, "Ge11–C160": 2.0, "Ge11–C161": 2.9}}, {"state": "saddle 1", "is": "a saddle", "energy_eV": 2.93, "lengths_Å": {"H163–Ge11": 2.71, "C161–H163": 1.83, "Ge11–C160": 2.41, "Ge11–C161": 3.09}, "angles_deg": {"C161–H163–Ge11": 84, "C160–Ge11–H163": 60, "C161–Ge11–H163": 36}, "imaginary_wavenumber_per_cm": 312, "bonded_neighbours_Å": {"Ge11": "C160 2.41, Ge27 2.45, Ge23 2.46, Ge12 3.05", "C160": "H169 1.09, C161 1.37, C165 1.51, Ge11 2.41", "C161": "H162 1.08, H164 1.08, C160 1.37", "H163": "Ge12 1.60"}, "loewdin_charges_e": {"Ge11": 0.15, "C160": -0.15, "C161": -0.28, "H163": -0.01, "mean of all atoms": 0.03}, "gap_eV": {"r²SCAN+rVV10": 1.26, "HSE06-D3(BJ)": 1.64}, "dipole_e_Å": 0.53, "other_bonds_since_the_reactants": "Ge12–H163 formed"}, {"state": "intermediate 2", "is": "a minimum", "energy_eV": 1.89, "lengths_Å": {"H163–Ge11": 3.15, "C161–H163": 3.92, "Ge11–C160": 2.48, "Ge11–C161": 2.17}, "bonded_neighbours_Å": {"Ge11": "C161 2.17, C160 2.48, Ge27 2.47, Ge23 2.47", "C160": "H169 1.09, C161 1.39, C165 1.49, Ge11 2.48", "C161": "H164 1.08, H162 1.09, C160 1.39, Ge11 2.17", "H163": "Ge12 1.53"}, "loewdin_charges_e": {"Ge11": 0.1, "C160": -0.05, "C161": -0.34, "H163": -0.02, "mean of all atoms": 0.03}, "gap_eV": {"r²SCAN+rVV10": 1.74, "HSE06-D3(BJ)": 2.13}, "dipole_e_Å": 0.52, "other_bonds_since_the_reactants": "Ge12–H163 formed, and Ge11–Ge12 parted"}, {"state": "saddle 2", "is": "a saddle", "energy_eV": 2.42, "lengths_Å": {"H163–Ge11": 1.94, "C161–H163": 4.06, "Ge11–C160": 3.01, "Ge11–C161": 2.74}, "angles_deg": {"C161–H163–Ge11": 36, "C160–Ge11–H163": 143, "C161–Ge11–H163": 119}, "imaginary_wavenumber_per_cm": 63, "bonded_neighbours_Å": {"Ge11": "H163 1.94, Ge23 2.54, Ge27 2.56", "C160": "H169 1.08, C161 1.34, C165 1.49", "C161": "H162 1.08, H164 1.08, C160 1.34", "H163": "Ge12 1.60, Ge11 1.94"}, "loewdin_charges_e": {"Ge11": 0.12, "C160": -0.07, "C161": -0.29, "H163": -0.05, "mean of all atoms": 0.03}, "gap_eV": {"r²SCAN+rVV10": 1.68, "HSE06-D3(BJ)": 2.06}, "dipole_e_Å": 0.44, "other_bonds_since_the_reactants": "Ge12–H163 formed, and Ge11–Ge12 parted"}, {"state": "the path's end", "is": "a minimum", "energy_eV": 2.21, "lengths_Å": {"H163–Ge11": 1.82, "C161–H163": 5.0, "Ge11–C160": 4.27, "Ge11–C161": 3.8}, "bonded_neighbours_Å": {"Ge11": "H163 1.82, Ge23 2.51, Ge27 2.51", "C160": "H169 1.09, C161 1.33, C165 1.49", "C161": "H162 1.08, H164 1.08, C160 1.33", "H163": "Ge12 1.66, Ge11 1.82"}, "loewdin_charges_e": {"Ge11": 0.06, "C160": -0.08, "C161": -0.33, "H163": -0.07, "mean of all atoms": 0.03}, "gap_eV": {"r²SCAN+rVV10": 1.49, "HSE06-D3(BJ)": 1.94}, "dipole_e_Å": 0.24, "other_bonds_since_the_reactants": "Ge12–H163 formed, and Ge11–Ge12 parted"}, {"state": "the surface after the step", "is": "a minimum", "lengths_Å": {"H163–Ge11": 1.82}, "stiff_vibrations_per_cm": [1571, 2055], "bonded_neighbours_Å": {"Ge11": "H163 1.82, Ge23 2.51, Ge27 2.51", "H163": "Ge12 1.66, Ge11 1.82"}, "loewdin_charges_e": {"Ge11": 0.06, "H163": -0.07, "mean of all atoms": 0.03}, "gap_eV": {"r²SCAN+rVV10": 1.47, "HSE06-D3(BJ)": 1.92}, "band_edges_from_the_vacuum_eV": {"r²SCAN+rVV10": {"highest_filled": -5.08, "lowest_empty": -3.61}, "HSE06-D3(BJ)": {"highest_filled": -5.25, "lowest_empty": -3.34}}, "dipole_e_Å": 0.17, "other_bonds_since_the_reactants": "Ge12–H163 formed, and Ge11–Ge12 parted"}, {"state": "the leaving gas", "is": "a molecule of C₃H₆", "bonded_neighbours_Å": {"C160": "H169 1.09, C161 1.33, C165 1.49", "C161": "H162 1.08, H164 1.08, C160 1.33"}, "loewdin_charges_e": {"C160": -0.09, "C161": -0.33, "mean of all atoms": 0.04}, "homo_lumo_gap_eV": {"r²SCAN+rVV10": 6.02, "HSE06-D3(BJ)": 6.61}}]}, "structures": {"about": "Positions in Å of the reacting groups and the atoms that hold them, with the vacuum along +z. The slab is periodic in its plane, so two bonded atoms may be printed a cell apart. The minima and saddles are r²SCAN+rVV10's.", "the path's start": "Ge11 8.78 7.98 15.37; Ge12 11.28 8.00 15.32; Ge23 8.13 6.02 14.06; Ge27 8.12 9.99 14.11; C160 8.10 7.87 17.24; C161 8.68 8.96 18.12; H162 8.34 8.83 19.16; H163 9.77 8.95 18.13; H164 8.35 9.95 17.79; C165 6.58 7.88 17.22; H166 6.17 7.77 18.23; H167 6.20 8.83 16.82; H168 6.16 7.08 16.60; H169 8.45 6.89 17.58", "saddle 1": "Ge11 9.00 8.02 15.25; Ge12 12.04 7.97 15.48; Ge23 8.07 6.06 14.10; Ge27 8.01 9.97 14.14; C160 8.76 7.80 17.64; C161 9.97 7.37 18.12; H162 10.28 6.33 18.02; H163 11.19 7.83 16.83; H164 10.55 7.99 18.79; C165 8.17 9.12 18.05; H166 7.69 9.03 19.03; H167 8.95 9.88 18.13; H168 7.42 9.48 17.35; H169 8.05 7.02 17.33", "saddle 2": "Ge11 8.53 7.98 15.85; Ge12 11.94 8.00 15.30; Ge23 8.11 6.11 14.19; Ge27 8.09 9.87 14.19; C160 6.05 7.91 17.54; C161 7.09 7.25 18.07; H162 7.23 6.19 17.90; H163 10.47 7.99 15.94; H164 7.79 7.74 18.73; C165 5.77 9.36 17.74; H166 4.82 9.51 18.26; H167 6.56 9.84 18.32; H168 5.68 9.88 16.78; H169 5.36 7.35 16.91", "the path's end": "Ge11 8.23 8.01 15.77; Ge12 11.65 8.00 15.32; Ge23 8.10 6.10 14.14; Ge27 8.10 9.90 14.12; C160 5.33 6.50 18.52; C161 6.25 5.68 18.02; H162 5.97 4.76 17.52; H163 10.05 8.00 15.76; H164 7.30 5.90 18.11; C165 5.63 7.78 19.23; H166 5.22 7.77 20.24; H167 6.70 7.96 19.28; H168 5.16 8.63 18.71; H169 4.28 6.24 18.42"}, "notes_on_the_results": {"doubts": ["By saddle 1, Ge12–H163 formed too. The equation doesn't show that, and the energies include it.", "By intermediate 2, Ge11–Ge12 parted too. The equation doesn't show that, and the energies include it.", "Another proposed path, which might be lower, came to nothing in DFT. It reacted in another way first."]}, "run_times": ["relaxations with the learned potential PET-MAD and D3(BJ) (169 atoms): 103 s on 8 vCPUs (AMD EPYC).", "search for the step's paths with the learned potential PET-MAD and D3(BJ), 2 runs (169 atoms): 4,092 to 10,803 s each on 16 vCPUs (AMD EPYC).", "r²SCAN+rVV10 relaxation in our DFT code, with the learned potential PET-MAD choosing the steps, 3 runs (160 to 169 atoms): 163 to 204 s each on 16 vCPUs (AMD EPYC, Intel Xeon).", "r²SCAN+rVV10 single point in our DFT code, with a search for lower electronic states, 9 runs (160 to 169 atoms): 308 to 1,149 s each on 16 vCPUs (AMD EPYC, AMD EPYC 9755, Intel Xeon).", "r²SCAN+rVV10 search for saddles and their ends in our DFT code, with the learned potential PET-MAD choosing the steps, 2 runs (169 atoms): 39,381 to 54,131 s each on 16 vCPUs (Intel Xeon).", "search for the lowest product with the learned potential PET-MAD and D3(BJ) (169 atoms): 338 s on 16 vCPUs (AMD EPYC).", "r²SCAN+rVV10 relaxation of a molecule in our DFT code, with the learned potential PET-MAD choosing the steps, 2 runs (9 atoms): 22 to 30 s each on 8 vCPUs (AMD EPYC, Intel Xeon).", "r²SCAN+rVV10 single point of a molecule in our DFT code, with a search for lower electronic states, 4 runs (9 atoms): 30 to 123 s each on 8 vCPUs (AMD EPYC, AMD EPYC 9755).", "rev-vdW-DF2 single point of a molecule in our DFT code, with a search for lower electronic states, 2 runs (9 atoms): 17 to 19 s each on 8 vCPUs (AMD EPYC).", "RPBE single point of a molecule in our DFT code, with a search for lower electronic states, 2 runs (9 atoms): 10 to 13 s each on 8 vCPUs (AMD EPYC, AMD EPYC 9755).", "HSE06-D3(BJ) single point of a molecule in our DFT code, with a search for lower electronic states, 2 runs (9 atoms): 19 to 24 s each on 8 vCPUs (AMD EPYC, AMD EPYC 9755).", "ωB97M-V single point of a molecule in our DFT code, with a search for lower electronic states, 2 runs (9 atoms): 63 to 86 s each on 8 vCPUs (AMD EPYC).", "rev-vdW-DF2 single point in our DFT code, with a search for lower electronic states, 3 runs (160 to 169 atoms): 245 to 476 s each on 16 vCPUs (AMD EPYC, AMD EPYC 9755, Intel Xeon).", "RPBE single point in our DFT code, with a search for lower electronic states, 3 runs (160 to 169 atoms): 194 to 653 s each on 16 vCPUs (AMD EPYC, Intel Xeon).", "HSE06-D3(BJ) single point in our DFT code, with a search for lower electronic states, 3 runs (160 to 169 atoms): 37 to 43 s each on one H100.", "ωB97M-V single point in our DFT code, with a search for lower electronic states, 3 runs (160 to 169 atoms): 125 to 138 s each on one H100.", "r²SCAN+rVV10 single point in our DFT code, with a search for lower electronic states, 3 runs (160 to 169 atoms): 535 to 743 s each on 60 vCPUs (AMD EPYC).", "r²SCAN+rVV10 force constants by finite differences in our DFT code, 7 runs (160 to 169 atoms): 1,113 to 6,547 s each on 16 vCPUs (AMD EPYC, AMD EPYC 9755, Intel Xeon).", "r²SCAN+rVV10 force constants by finite differences in our DFT code, 2 runs (9 atoms): 156 to 163 s each on 8 vCPUs (AMD EPYC).", "rev-vdW-DF2 single points on 4 structures in our DFT code, with a search for lower electronic states (169 atoms): 837 s on 16 vCPUs (AMD EPYC).", "RPBE single points on 4 structures in our DFT code, with a search for lower electronic states (169 atoms): 796 s on 16 vCPUs (AMD EPYC).", "HSE06-D3(BJ) single points on 4 structures in our DFT code, with a search for lower electronic states (169 atoms): 173 s on one H100.", "ωB97M-V single points on 4 structures in our DFT code, with a search for lower electronic states (169 atoms): 631 s on one H100.", "r²SCAN+rVV10 single points on 4 structures in our DFT code, with a search for lower electronic states (169 atoms): 2,274 s on 60 vCPUs (AMD EPYC)."]}